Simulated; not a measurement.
{"formula": "MgGa2Te4", "space_group": "I-42m", "property": "band gap under pressure", "method": {"name": "r²SCAN+rVV10, from cells of slightly less and more volume with the shape and atoms relaxed, at 0 K", "program": "dft", "known_error": "In our tests of r²SCAN on nine mostly stiff crystals without moments, the gap's dE/d ln V was on average 1.0 eV from the measured one and its dE/dP 7 meV per GPa, though a soft crystal's error per GPa can be many times that."}, "notes": ["The slopes leave out spin–orbit coupling, which can change them.", "The remaining notes are on the crystal's structure and ground state.", "Without spin–orbit coupling, a narrow gap in r²SCAN+rVV10 of a compound of Sb, Te, Hg or Tl can be too wide as well as too narrow.", "With spin–orbit coupling a gap in r²SCAN+rVV10 is usually too narrow, so it needn't be nearer the real one than the gap without."], "caution": "Some of these results are doubtful; see the notes after them.", "values": {"gap_slope_with_pressure_meV_per_GPa": 24.0, "gap_slope_with_log_volume_eV": -0.79, "least_direct_gap_slope_with_log_volume_eV": -0.79, "hydrostatic_bulk_modulus_GPa": 33.0}, "structure": {"cell": {"a": 5.957, "c": 12.484}, "sites": [["Mg", "2a", 0, 0, 0], ["Ga", "4d", 0, 0.5, 0.25], ["Te", "8i", 0.2255, 0.2255, 0.3773]], "relaxed_in": "r²SCAN+rVV10", "starting_structure": "a calculated one from the Alexandria database"}, "ground_state": {"method": "r²SCAN+rVV10", "program": "dft", "energy_above_hull_meV_per_atom": 19, "band_gap_eV": 0.96, "band_gap_with_spin_orbit_eV": 0.72, "magnetic_order": "none"}, "notes_on_the_results": {"notes": ["With 2% less and more volume (steps of 0.02 in ln V), and the shape and atoms relaxed, the pressure changes by +0.69 and −0.63 GPa, which is a bulk modulus of 33.0 GPa. Each 1% of volume changes a by 0.24% and c by 0.53%.", "The r²SCAN+rVV10 gap changes by +14 meV when squeezed and by −18 meV when stretched, so dE/d ln V is −0.79 eV and dE/dP is 24.0 meV per GPa.", "The gap stays direct, so the least direct gap has nearly the same slope.", "A slope of under 1 eV in the volume is within the method's error, so even its sign is unsure.", "The remaining notes are on the crystal's structure and ground state.", "The crystal lies 19 meV per atom above another structure of this formula, one built by analogy with a form of ZnGa₂Te₄, in space group I-4."]}, "run_times": {"this_property": ["r²SCAN+rVV10 relaxation in a fixed cell, 5 runs (7 atoms, 200 k-points): from 7 s (1 step) to 13 s (4 steps) on 16 vCPUs (AMD EPYC), summing to 47 s.", "r²SCAN+rVV10 single point with band energies, 3 runs (7 atoms, 147 k-points): from 13 s (bands at 37 k-points) to 14 s (bands at 31 k-points) on 4 vCPUs (AMD EPYC), summing to 40 s.", "Together these used 15 vCPU-minutes."]}}